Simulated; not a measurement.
{"subject": "Si₃Ge with Cd on 6.25% of the Ge sites (7.5×10²⁰ cm⁻³)", "series": ["Dopants on 6.25% of the Ge sites of Si₃Ge (7.5×10²⁰ cm⁻³)", "Cd on Ge in Si₃Ge"], "host": {"name": "Si₃Ge", "space_group": "P-4m2", "conventional_vectors_ang": {"a": [0.0, -3.886, 0.0], "b": [3.886, 0.0, 0.0], "c": [0.0, 0.0, 5.493]}, "about": "Its lattice was relaxed beforehand in our DFT code, with r²SCAN. It's an ordered model of an alloy whose real crystals are usually disordered.", "conduction_edge_at": "M", "valence_edge_at": "Γ"}, "cell": {"about": "One neutral dopant in a periodic cell with the undoped lattice, so the dopants form an ordered array, all of them substitutional, with no pairs, clusters or compensating defects. It doesn't show whether so much can be dissolved, or how much of it would be active in a real sample. In particular, one neutral dopant can't form a negative DX centre by taking another's electron.", "formula": "Ge15Si48Cd", "nearest_dopants_apart_ang": 11.0, "vectors_ang": [[0.0, 0.0, -10.985], [7.771, 7.771, 5.493], [7.771, -7.771, -5.493]]}, "structure": {"method": "r²SCAN in VASP 6.6.1 (our patched build), on a k-mesh of 3×3×3, through Γ, with our own optimiser. PBEsol first relaxed 6 starts with no symmetry in a cell of 64 atoms: the dopant on its site, with its neighbours moved out or in, with a bond broken in either of two ways, and shaken. r²SCAN then relaxed the lowest few there, each with the symmetry that it nearly had, and the best once more with no symmetry and a bond stretched. A form with less symmetry is taken only if it's lower by about 0.03 eV. In r²SCAN, a dopant whose valence differs from the replaced atom's began with a moment, and unless one is given lost it, or was lower without it. A hybrid's own relaxation, which wasn't run, might trap a carrier that this leaves free.", "site": "Ge site, beside 4 Si", "point_group": "-42m", "keeps_the_site's_symmetry": true, "dopant's_move_ang": 0.0, "bonds_ang": ["Si 2.516", "Si 2.516", "Si 2.516", "Si 2.516"], "the_replaced_atom's_bonds_ang": ["Si 2.396", "Si 2.396", "Si 2.396", "Si 2.396"], "atoms_near_the_dopant_ang": ["Cd 0.000 0.000 0.000", "Si 0.000 2.012 1.511", "Si 2.012 0.000 -1.511", "Si -2.012 0.000 -1.511", "Si 0.000 -2.012 1.511", "Ge 3.869 0.000 -0.004", "Ge -3.869 0.000 -0.004", "Ge 0.000 3.869 0.004", "Ge 0.000 -3.869 0.004", "Si -1.962 -1.950 -2.790", "Si 1.962 -1.950 -2.790", "Si -1.950 -1.962 2.790", "Si 1.950 -1.962 2.790", "Si 1.950 1.962 2.790", "Si -1.950 1.962 2.790", "Si 1.962 1.950 -2.790", "Si -1.962 1.950 -2.790"]}, "lattice_strain": {"method": "r²SCAN in VASP 6.6.1 (our patched build): the doped cell's stress, less the undoped cell's and corrected for the plane waves' cutoff and the forces left on its atoms, over the host's stiffness. This is the strain that would free the cell, to first order, averaged over the dopant's orientations. It includes the free carriers' own effect. The bands below are at the undoped lattice, and the gap's further change is the undoped host's under this strain, in r²SCAN.", "known_error": "Against measured lattices, for 17 dopants in Si, Ge, diamond, GaAs, GaSb and two oxides, the median error in the strain over the dopants' density was 0.25 Å³, or 9%, with every sign right, which passed our check. In those oxides, Nb's in SrTiO₃ was 1% too large, and Sn's in In₂O₃ 37% too small. It has no layered host.", "mean_linear_strain_percent": 0.194, "by_axis_percent": {"across c": -0.035, "along c": 0.652}, "linear_strain_over_the_dopants'_density_ang3": 2.58, "gap's_further_change_eV": -0.026}, "bands": {"method": "Each method is a self-consistent run in VASP 6.6.1 (our patched build) on the structure above, with a Gaussian smearing of 0.08 eV and no spin–orbit coupling. Our own script unfolds its orbitals by projecting them on the host's Bloch states. A doped cell's band edge is where most of the weight of the host's edge state has gone, so the dopant's own states may lie in the gap beyond it. Where the dopant splits degenerate states, an edge or valley is the mean of those that fold onto one k-point of the cell. Changes are from the same cell with no dopant, and an edge's own shift is against the mean potential at the cores of the host's atoms beyond the dopant's neighbours. A share on an atom is that of the weight within all the atoms' spheres. Carriers count as free where over half of their orbital (or 35%, if that gives a whole number of them) lies on the host's few states nearest the edge, or nearly all on its nearest dozen, and the edge itself holds some. Two filled orbitals that share one such state evenly count as one. The plane waves reach 330 eV, with the PAW files Cd_GW, Ge_GW and Si_GW. Levels are from the doped cell's valence edge, and their ranges are over the k-points that were run. The dopant's own are the states with over a quarter of their weight on it, within the energies that were looked at. For these levels, an edge that isn't well defined is taken as the undoped cell's, aligned by the potential at the cores, or, in a cell with no free carriers or partly filled band, as its lowest empty level, if that is higher.", "known_error": "Which of a dopant's carriers are bound, and its own levels, weren't checked against measurements, and one dopant in a cell can't be a mixture of charge states. Mo on 6.25% of In₂O₃'s In sites has no free electrons here in HSE06, though measured Mo-doped films have 2 to 5×10²⁰ cm⁻³. In our tests on F in ZnO and Al in Si, a cutoff of 620 eV with finer grids moved the meta-GGAs' change of gap, Fermi level and mass by at most 1%. For Al in 54 atoms of Si, a finer k-mesh moved HSE06's by 3%, 1% and under 1%. The array's shape matters. For 147 dopants in two shapes of cell, scaled to one concentration, r²SCAN's change of gap differed by a median of 0.012 eV (28% of it), and for one in ten by over 0.04 eV, or more than its own size.", "HSE06, a screened hybrid": {"k_mesh": "2×2×2, shifted off Γ", "spin": "It was started with a moment, and the array's moments are all parallel. An edge's level is the two spins' mean.", "outcome": "The dopant mixes so strongly with the host's valence band that its holes are neither clearly free nor clearly bound, so they are given no number, Fermi level or mass.", "moment_bohr_magnetons": {"in_the_dopant's_sphere": 0.09, "in_its_neighbours'": 0.19}, "undoped_gap_eV": 0.908, "conduction_edge": {"shift_eV": 0.093, "weight_kept_percent": 95, "on_the_dopant_percent": 2.7, "minority_spin_over_majority_eV": 0.01}, "valence_edge": {"note": "It isn't well defined, since the dopant spreads its weight over levels that lie well apart.", "split_in_the_minority_spin_between": [{"shift_eV": -0.496, "weight_percent": 37}, {"shift_eV": 0.536, "weight_percent": 61}]}, "next_valleys": [{"band": "conduction", "at": "0.33 of the way from Γ to Z", "from_the_edge_when_undoped_eV": 0.179, "change_eV": -0.022}], "impurity_bands_in_the_gap": [{"spin": "minority", "range_at_its_few_k_points_eV": [0.02, 0.54], "on_the_dopant_percent": 17, "on_its_neighbours_percent": 28, "can_hold_electrons": 1}, {"spin": "majority", "range_at_its_few_k_points_eV": [-0.01, 0.33], "on_the_dopant_percent": 12, "on_its_neighbours_percent": 22, "can_hold_electrons": 1}, {"spin": "minority", "range_at_its_few_k_points_eV": [0.19, 0.56], "on_the_dopant_percent": 15, "on_its_neighbours_percent": 27, "can_hold_electrons": 1}], "energies_looked_at_eV": [-0.8, 3.7], "notes": ["Its k-mesh is too coarse to give a wide band's mean level or filling, and may part one such band into several entries."]}, "r²SCAN, a meta-GGA": {"k_mesh": "6×6×6, shifted off Γ", "spin": "It was started with a moment, and lost it.", "outcome": "The dopant mixes so strongly with the host's valence band that its holes are neither clearly free nor clearly bound, so they are given no number, Fermi level or mass.", "undoped_gap_eV": 0.553, "conduction_edge": {"shift_eV": 0.097, "weight_kept_percent": 95, "on_the_dopant_percent": 2.7}, "valence_edge": {"note": "It isn't well defined, since the dopant spreads its weight over levels that lie well apart.", "split_between": [{"shift_eV": -0.595, "weight_percent": 25}, {"shift_eV": 0.331, "weight_percent": 73}]}, "next_valleys": [{"band": "conduction", "at": "0.33 of the way from Γ to Z", "from_the_edge_when_undoped_eV": 0.189, "change_eV": -0.024}], "impurity_bands_in_the_gap": [{"mean_eV": 0.12, "range_eV": [-0.16, 0.33], "filled_percent": 25, "on_the_dopant_percent": 14, "on_its_neighbours_percent": 24, "can_hold_electrons": 2}], "energies_looked_at_eV": [-1.1, 3.3], "notes": ["It may also have a state with a moment, as another method does. Their energies weren't compared."]}, "TASK, a meta-GGA made for band gaps": {"k_mesh": "6×6×6, shifted off Γ", "spin": "It was started with a moment, and lost it.", "outcome": "The dopant mixes so strongly with the host's valence band that its holes are neither clearly free nor clearly bound, so they are given no number, Fermi level or mass.", "undoped_gap_eV": 0.757, "conduction_edge": {"shift_eV": 0.1, "weight_kept_percent": 95, "on_the_dopant_percent": 2.6}, "valence_edge": {"note": "It isn't well defined, since the dopant spreads its weight over levels that lie well apart.", "split_between": [{"shift_eV": -0.666, "weight_percent": 24}, {"shift_eV": 0.366, "weight_percent": 73}]}, "next_valleys": [{"band": "conduction", "at": "0.33 of the way from Γ to Z", "from_the_edge_when_undoped_eV": 0.254, "change_eV": -0.027}], "impurity_bands_in_the_gap": [{"mean_eV": 0.13, "range_eV": [-0.15, 0.36], "filled_percent": 25, "on_the_dopant_percent": 15, "on_its_neighbours_percent": 24, "can_hold_electrons": 2}], "energies_looked_at_eV": [-1.0, 3.6], "notes": ["It may also have a state with a moment, as another method does. Their energies weren't compared."]}, "LAK, a meta-GGA made for gaps and bonding": {"k_mesh": "6×6×6, shifted off Γ", "spin": "It was started with a moment, and the array's moments are all parallel. An edge's level is the two spins' mean.", "outcome": "The dopant mixes so strongly with the host's valence band that its holes are neither clearly free nor clearly bound, so they are given no number, Fermi level or mass.", "undoped_gap_eV": 0.929, "conduction_edge": {"shift_eV": 0.094, "weight_kept_percent": 94, "on_the_dopant_percent": 2.4, "minority_spin_over_majority_eV": 0.012}, "valence_edge": {"note": "It isn't well defined, since the dopant spreads its weight over levels that lie well apart.", "split_in_the_minority_spin_between": [{"shift_eV": -0.504, "weight_percent": 34}, {"shift_eV": 0.43, "weight_percent": 64}]}, "next_valleys": [{"band": "conduction", "at": "0.33 of the way from Γ to Z", "from_the_edge_when_undoped_eV": 0.156, "change_eV": -0.026}], "impurity_bands_in_the_gap": [{"spin": "majority", "mean_eV": 0.12, "range_eV": [-0.15, 0.32], "filled_percent": 49, "on_the_dopant_percent": 15, "on_its_neighbours_percent": 25, "can_hold_electrons": 1}, {"spin": "minority", "mean_eV": 0.18, "range_eV": [-0.05, 0.45], "filled_percent": 34, "on_the_dopant_percent": 17, "on_its_neighbours_percent": 28, "can_hold_electrons": 2}], "energies_looked_at_eV": [-1.1, 3.5]}}, "run_times": ["PBEsol relaxation of a doped cell in VASP, 6 runs (64 atoms): 196 to 319 s each on 8 vCPUs (AMD EPYC, Intel Xeon).", "r²SCAN relaxation of a doped cell in VASP, 2 runs (64 atoms): 333 to 759 s each on 16 vCPUs (AMD EPYC, Intel Xeon).", "r²SCAN relaxation of a doped cell in VASP (64 atoms): 496 s on 32 vCPUs (AMD EPYC).", "r²SCAN bands of the doped cell in VASP, 2 runs (64 atoms): 1,156 to 1,439 s each on 32 vCPUs (AMD EPYC, Intel Xeon).", "r²SCAN stress of the doped cell in VASP (64 atoms): 2,436 s on 32 vCPUs (AMD EPYC).", "r²SCAN stress of the undoped cell in VASP (64 atoms): 1,461 s on 32 vCPUs (AMD EPYC).", "r²SCAN bands of the undoped cell in VASP (64 atoms): 667 s on 32 vCPUs (AMD EPYC).", "r²SCAN bands of the undoped cell with carriers in a uniform background in VASP (64 atoms): 418 s on 32 vCPUs (AMD EPYC).", "TASK bands of the doped cell in VASP (64 atoms): 1,574 s on 32 vCPUs (Intel Xeon).", "TASK bands of the undoped cell in VASP (64 atoms): 649 s on 32 vCPUs (AMD EPYC).", "TASK bands of the undoped cell with carriers in a uniform background in VASP (64 atoms): 862 s on 32 vCPUs (AMD EPYC).", "LAK bands of the doped cell in VASP (64 atoms): 1,863 s on 32 vCPUs (AMD EPYC).", "LAK bands of the undoped cell in VASP (64 atoms): 655 s on 32 vCPUs (AMD EPYC).", "LAK bands of the undoped cell with carriers in a uniform background in VASP (64 atoms): 517 s on 32 vCPUs (Intel Xeon).", "HSE06 bands of the doped cell in VASP (64 atoms): 5,554 s on 32 vCPUs (AMD EPYC).", "HSE06 bands of the undoped cell in VASP (64 atoms): 1,957 s on 32 vCPUs (AMD EPYC).", "HSE06 bands of the undoped cell with carriers in a uniform background in VASP (64 atoms): 1,984 s on 32 vCPUs (AMD EPYC)."]}